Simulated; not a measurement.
{"formula": "Zr5S8", "space_group": "C2/m", "property": "relaxed structure and formation energy", "method": {"name": "r²SCAN", "program": "dft", "known_error": "On compounds other than oxides and halides in our tests, it missed measured formation enthalpies by 0.06 eV per atom and volumes by 1.6% on average. Its competing phases and elements may have used any of our builds. Put on one zero, their energies agreed within 0.13 meV per atom in nine of ten, but about one magnetic run in fifty ended in another state."}, "notes": ["A learned potential took the relaxation's first steps, and DFT finished it. No distortion of lower symmetry was looked for, except any that an order of spins or orbitals brings, so the crystal may be unstable against one.", "The hull is built from a list of measured and predicted phases of these elements, in the same method. Most of those were relaxed by a learned potential and then loosely by DFT, which in a few left the potential's cell as it was.", "In our tests the cohesive energies of 22 transition metals missed by 0.4 eV per atom on average, and a compound carries its elements' errors in proportion.", "The states at the Fermi level are averaged over about 0.1 eV.", "A label such as Zr1 counts that element's sites, in the structure's order.", "The formation energy is relative to ω-Zr (lower in r²SCAN than its usual form) and orthorhombic S₈."], "values": {"formation_energy_eV_per_atom": -1.82, "energy_above_hull_meV_per_atom": 35, "cohesive_energy_eV_per_atom": 5.83, "band_gap_eV": 0.0, "states_at_fermi_level_per_eV_per_atom": 0.35, "unenhanced_sommerfeld_coefficient_mJ_per_K2_per_mol_of_atoms": 0.82, "density_g_per_cm3": 4.2, "volume_Å3_per_atom": 21.69, "magnetic_order": "none", "dimensions_of_bonding": 3, "is_polar": false, "nearest_neighbours_Å": {"Zr–S": 2.53}, "neighbours": {"Zr1": "6 S at 2.60 Å and 2 Zr at 3.13 Å [ZrS₆ octahedron]", "Zr2": "6 S (2 at 2.53, 2 at 2.61 and 2 at 2.62 Å) [ZrS₆ octahedron]", "Zr3": "6 S (1 at 2.55, 4 at 2.62 and 1 at 2.63 Å) and 1 Zr at 3.13 Å [ZrS₆ octahedron]", "S1": "4 Zr (1 at 2.60, 2 at 2.62 and 1 at 2.63 Å)", "S2": "3 Zr (2 at 2.53 and 1 at 2.55 Å)", "S3": "4 Zr (1 at 2.60, 1 at 2.61 and 2 at 2.62 Å)"}, "lowest_mixture_of_other_formulas": [{"formula": "Zr2S3", "space_group": "C2/m", "share_of_atoms": 0.769, "formation_energy_eV_per_atom": -1.866, "structure_is_by_analogy": true}, {"formula": "ZrS2", "space_group": "P-3m1", "share_of_atoms": 0.231, "formation_energy_eV_per_atom": -1.793, "structure_is_from": "the Materials Project"}], "energy_above_that_mixture_meV_per_atom": 30}, "structure": {"cell": {"a": 12.282, "b": 7.298, "c": 8.734, "beta": 133.92}, "sites": [["Zr", "2a", 0, 0, 0], ["Zr", "4h", 0, 0.2601, 0.5], ["Zr", "4i", 0.2583, 0, 0.007], ["S", "4i", 0.0353, 0, 0.3301], ["S", "4i", 0.4581, 0, 0.6645], ["S", "8j", 0.2086, 0.2469, 0.1703]], "relaxed_in": "r²SCAN", "before_relaxation": {"source": "a guess, made by putting other elements into another crystal's structure, and relaxing or resizing it with learned potentials", "space_group": "C2/m", "cell": {"a": 12.325, "b": 7.294, "c": 8.764, "beta": 134.07}, "sites": [["Zr", "2a", 0, 0, 0], ["Zr", "4h", 0, 0.2591, 0.5], ["Zr", "4i", 0.2585, 0, 0.0063], ["S", "4i", 0.0342, 0, 0.3294], ["S", "4i", 0.4578, 0, 0.6631], ["S", "8j", 0.2092, 0.2462, 0.1702]]}}, "notes_on_the_results": {"notes": ["Through its 6 S, Zr1 shares faces with 2 Zr, and corners with 12 Zr (Zr–S–Zr 130 to 132°). Through its 6 S, Zr2 shares edges with 6 Zr, and corners with 4 Zr (Zr–S–Zr 131 to 132°). Through its 6 S, Zr3 shares a face with 1 Zr, edges with 6 Zr, and corners with 2 Zr (Zr–S–Zr 130°).", "The crystal lies 35 meV per atom above another structure of this formula, one built by analogy with a form of ScZr₄S₈, in space group R-3m. That structure has a formation energy of −1.854 eV per atom and 21.1 Å³ per atom, and is listed with 13 atoms in its primitive cell. On its own mesh of k-points, that structure's gap is zero in r²SCAN.", "The relaxed crystal is itself among the listed phases, one built by analogy with a form of Ti₅S₈.", "No lower state came from starting with parallel or opposed spins."]}, "run_times": {"relaxation_and_ground_state": ["The learned potential PET-MAD, first guess at the structure, which DFT may not use (13 atoms): 13 s on 4 vCPUs (AMD EPYC).", "r²SCAN single point, 4 runs (13 atoms): from 9 s (108 k-points, light settings) to 18 s (32 k-points, spin-polarised) on 4 vCPUs (AMD EPYC), summing to 48 s.", "r²SCAN single point, 9 runs: from 8 s (13 atoms, 108 k-points, spin-polarised, light settings) to 19 s (26 atoms, 54 k-points, spin-polarised, light settings) on 16 vCPUs (AMD EPYC), summing to 2.0 min.", "r²SCAN relaxation (13 atoms, 135 k-points, 5 steps): 11 s on 16 vCPUs (AMD EPYC).", "r²SCAN single point with band energies (13 atoms, 180 k-points, bands at 239 k-points): 18 s on 16 vCPUs (AMD EPYC).", "Together these used 43 vCPU-minutes."]}}